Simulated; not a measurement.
{"material": "amorphous Ta₅₂La₄₈ oxide", "family": "optical oxide films and glasses", "design": {"base": "Ta", "second": "La", "second_percent": 48, "third": null, "third_percent": 0, "fourth": null, "fourth_percent": 0}, "nominal_atomic_percent": {"La": 15.89, "O": 66.89, "Ta": 17.22}, "method": "One cell of this glass, which learned potentials quenched from the melt and DFT then relaxed. One cell's values scatter about the glass's. Springs kept the hot anions from pairing. So fast a quench leaves more disorder than a real glass has, and the composition may really crystallise or unmix. VASP then calculated the cells in r²SCAN+rVV10 at one k-point, without spin. A cell counts as relaxed if no force is over 0.15 eV/Å. A learned potential proposes how the ions follow a strain or a field, and directions in which it slides are pinned. That can leave one cell's modulus a fifth too high. The moduli are Voigt's averages, an upper bound. Neighbours are counted within 1.32 times the cation's usual distance to its three nearest anions, and their means are over the cations. The mean bond length averages each kind of bond's median. The formation energy is from the elements' crystals and molecules, whose runs had their own cutoff and k-meshes, with no correction. The electrons' responses are plain r²SCAN's. The spectrum is of independent electrons on a finer mesh, with the empty bands raised by HSE06's shift. Tauc's line is fitted where α is 30,000 to 200,000 per cm, and no gap is given where it ends well below the cells' lowest transitions. The index is at 633 nm, from ε∞ in a finite field, with that spectrum's dispersion.", "check_against_measurements": {"summary": "Against measurements on dense films and bulk glasses of oxides and oxynitrides, this method's mean error, and its root-mean-square error in a change, were: density 1% low and 5% (45 cases); Young's modulus 18% low and 21% (29 cases); index 1% high and 3% (34 cases); dielectric constant κ 3% low and 37% (76 cases); Tauc gap 13% low and 23% (31 cases, and 1 with no value). Over amorphous materials of all sorts, they were 1% high and 2% for 50 bond lengths, and 1% high and 13% for 53 coordination numbers. No formation energy or thermal conductivity was compared.", "properties": {"density": {"bar": "met", "least_change_taken_as_resolved": "12%"}, "Young's modulus": {"bar": "missed, with an error in a change of 21% (23% among films), against a bar of 11% and 64% for predicting no change", "least_change_taken_as_resolved": "26%"}, "refractive index": {"bar": "missed, with an error in a change of 4.1% among films, against a bar of 3.5% and 19% for predicting no change", "least_change_taken_as_resolved": "7%"}, "dielectric constant κ": {"bar": "missed, with an error in a change of 37% (45% among films), against a bar of 15% and 90% for predicting no change", "least_change_taken_as_resolved": "57%"}, "Tauc gap": {"bar": "missed, with an error in a change of 23%, against a bar of 9% and 39% for predicting no change", "least_change_taken_as_resolved": "26%"}, "mean bond length": {"bar": "missed, with an error in a change of 2.7% among films, against a bar of 2% and 22% for predicting no change", "least_change_taken_as_resolved": "4%"}, "mean coordination number": {"bar": "missed, with an error in a change of 13% (15% among films), against a bar of 10% and 69% for predicting no change", "least_change_taken_as_resolved": "17%"}}}, "known_limit": "In the comparison with measurements, five of nine films with much La or Zr had a calculated κ of 1.6 to 1.8 times the measured one, though two of LaLuO₃ had a third too little. So a rise in κ that comes from adding either may not be real.", "atoms_in_the_cell": {"La": 16, "O": 69, "Ta": 18}, "density_g_per_cm3": 7.26, "youngs_modulus_gpa": 72.219, "mean_coordination": 6.441, "mean_bond_length_angstrom": 2.256, "formation_energy_ev_per_atom": -3.425, "static_dielectric_constant": 23.047, "refractive_index": 2.069, "tauc_gap_ev": 5.181, "bulk_modulus_gpa": 81.014, "shear_modulus_gpa": 26.719, "electronic_dielectric_constant": 4.138, "hse06_gap_between_levels_at_gamma_ev": 5.245, "failures": [], "structure_from_the_learned_potential": {"cubic_cell_side_angstrom": 11.517, "positions_angstrom": {"La": [[9.853, 3.926, 8.574], [9.318, 8.739, 4.17], [5.517, 3.106, 5.386], [4.894, 9.015, 6.527], [6.047, 0.82, 8.975], [6.127, 8.032, 9.867], [8.426, 2.721, 0.192], [3.051, 0.105, 0.833], [0.906, 8.23, 11.491], [9.828, 1.379, 4.229], [6.282, 6.485, 1.883], [8.595, 9.937, 0.503], [2.718, 7.823, 3.561], [0.997, 8.746, 6.736], [2.617, 2.887, 9.192], [2.53, 3.729, 3.038]], "O": [[6.563, 5.774, 9.634], [8.03, 9.593, 9.371], [1.518, 1.49, 11.001], [10.971, 0.993, 6.306], [10.829, 7.294, 5.383], [4.384, 11.072, 2.861], [1.986, 4.241, 0.519], [0.649, 9.227, 4.317], [2.948, 8.811, 8.004], [6.727, 4.464, 3.817], [10.189, 8.305, 1.263], [1.184, 6.164, 7.018], [9.397, 0.603, 0.522], [3.19, 9.966, 5.102], [11.385, 5.988, 0.884], [9.459, 5.838, 7.256], [4.246, 5.245, 7.76], [1.891, 9.348, 1.961], [7.924, 6.629, 4.737], [3.893, 4.83, 4.849], [5.074, 2.699, 8.028], [1.849, 0.359, 3.248], [11.095, 10.927, 10.049], [1.382, 10.822, 8.129], [1.305, 5.436, 4.494], [0.864, 1.791, 8.154], [8.719, 5.891, 2.06], [7.628, 8.807, 2.483], [9.622, 4.791, 10.968], [4.347, 4.818, 1.675], [6.233, 9.641, 4.686], [2.416, 6.772, 1.509], [7.173, 11.438, 3.183], [6.105, 1.848, 11.231], [2.307, 0.922, 5.906], [6.868, 10.793, 7.088], [3.839, 2.176, 4.043], [11.224, 3.82, 6.691], [5.141, 0.515, 5.58], [9.903, 4.648, 4.646], [7.465, 3.203, 9.188], [0.462, 11.124, 1.018], [2.623, 9.834, 10.753], [3.826, 2.228, 1.329], [3.681, 0.7, 9.508], [4.387, 4.175, 10.503], [3.277, 7.292, 5.802], [2.208, 6.583, 10.366], [6.76, 4.12, 1.012], [6.138, 10.103, 0.718], [6.394, 7.459, 7.471], [8.618, 8.438, 6.594], [4.914, 8.243, 2.752], [6.892, 4.807, 6.913], [2.349, 3.58, 6.74], [10.32, 10.839, 3.111], [9.071, 0.393, 8.131], [10.982, 2.765, 0.73], [10.417, 7.462, 10.291], [8.815, 10.8, 5.409], [7.574, 1.758, 5.211], [8.905, 2.97, 2.636], [4.971, 10.092, 8.829], [0.474, 4.221, 9.683], [10.582, 10.007, 7.529], [4.852, 6.957, 0.022], [10.406, 1.815, 9.724], [0.557, 2.563, 4.351], [7.802, 7.475, 0.019]], "Ta": [[3.5, 0.273, 4.559], [11.059, 0.333, 8.298], [5.133, 3.292, 0.511], [6.063, 4.382, 8.571], [3.018, 10.415, 9.056], [0.663, 10.483, 2.897], [0.961, 2.282, 6.166], [8.519, 4.614, 3.401], [8.614, 10.092, 7.663], [11.367, 5.547, 5.679], [3.299, 5.878, 0.145], [11.233, 0.906, 11.291], [0.169, 4.351, 11.499], [7.884, 6.616, 6.581], [7.028, 11.427, 5.102], [5.964, 9.863, 2.597], [9.566, 6.731, 0.206], [3.001, 5.479, 6.393]]}}, "structure_relaxed_by_dft": {"cubic_cell_side_angstrom": 11.462, "positions_angstrom": {"La": [[9.76, 3.903, 8.519], [9.273, 8.686, 4.131], [5.475, 3.099, 5.401], [4.87, 9.002, 6.475], [6.044, 0.818, 8.932], [6.098, 8.034, 9.828], [8.387, 2.706, 0.216], [3.068, 0.086, 0.805], [0.909, 8.206, 11.436], [9.79, 1.388, 4.185], [6.261, 6.468, 1.886], [8.584, 9.879, 0.492], [2.698, 7.762, 3.54], [1.014, 8.714, 6.673], [2.603, 2.893, 9.182], [2.511, 3.72, 3.022]], "O": [[6.629, 5.791, 9.549], [7.985, 9.582, 9.356], [1.511, 1.492, 10.985], [10.943, 0.965, 6.264], [10.739, 7.261, 5.372], [4.367, 11.036, 2.83], [2.026, 4.211, 0.391], [0.621, 9.13, 4.263], [2.94, 8.757, 7.973], [6.632, 4.443, 3.807], [10.154, 8.251, 1.327], [1.162, 6.126, 6.994], [9.344, 0.601, 0.546], [3.13, 9.919, 5.05], [11.363, 5.944, 0.88], [9.406, 5.815, 7.219], [4.224, 5.24, 7.767], [1.927, 9.307, 1.946], [7.869, 6.557, 4.684], [3.851, 4.83, 4.827], [5.064, 2.668, 7.954], [1.824, 0.372, 3.229], [11.043, 10.863, 10.005], [1.377, 10.786, 8.077], [1.268, 5.442, 4.443], [0.864, 1.786, 8.137], [8.699, 5.848, 2.055], [7.588, 8.751, 2.449], [9.59, 4.767, 10.912], [4.318, 4.809, 1.648], [6.237, 9.592, 4.641], [2.391, 6.74, 1.468], [7.127, 11.409, 3.148], [6.084, 1.81, 11.212], [2.326, 0.927, 5.912], [6.837, 10.737, 7.044], [3.811, 2.179, 4.027], [11.165, 3.788, 6.674], [5.115, 0.487, 5.549], [9.831, 4.577, 4.647], [7.408, 3.167, 9.191], [0.446, 10.995, 0.979], [2.626, 9.764, 10.692], [3.785, 2.221, 1.34], [3.667, 0.709, 9.528], [4.474, 4.157, 10.406], [3.246, 7.282, 5.788], [2.228, 6.59, 10.26], [6.738, 4.089, 1.062], [6.091, 10.034, 0.676], [6.315, 7.423, 7.408], [8.542, 8.386, 6.552], [4.888, 8.201, 2.757], [6.846, 4.766, 6.899], [2.345, 3.576, 6.739], [10.259, 10.792, 3.075], [9.016, 0.415, 8.07], [10.952, 2.736, 0.772], [10.365, 7.478, 10.271], [8.798, 10.75, 5.393], [7.558, 1.777, 5.215], [8.825, 2.935, 2.635], [4.955, 10.07, 8.752], [0.453, 4.195, 9.594], [10.535, 9.94, 7.509], [4.857, 6.926, 0.007], [10.346, 1.798, 9.692], [0.576, 2.581, 4.329], [7.774, 7.432, 0.038]], "Ta": [[3.47, 0.285, 4.519], [10.997, 0.339, 8.262], [5.115, 3.269, 0.533], [6.012, 4.363, 8.588], [3.008, 10.38, 9.002], [0.658, 10.418, 2.869], [0.968, 2.272, 6.15], [8.432, 4.586, 3.407], [8.581, 10.032, 7.619], [11.282, 5.513, 5.651], [3.286, 5.858, 0.11], [11.18, 0.893, 11.261], [0.164, 4.311, 11.418], [7.812, 6.563, 6.539], [7.01, 11.389, 5.084], [5.939, 9.827, 2.57], [9.531, 6.689, 0.239], [2.975, 5.471, 6.392]]}}, "run_times": ["melt and quench on the learned potential PET-MAD-S 1.6 (with VASP's single points, to correct its pressure), 6 runs (102 to 103 atoms): 7,578 to 10,361 s each on 4 vCPUs (AMD EPYC).", "r²SCAN+rVV10 relaxation in VASP, 6 runs (102 to 103 atoms): 1,055 to 4,149 s each on 16 vCPUs (AMD EPYC).", "r²SCAN response to a field in VASP, 4 runs (102 to 103 atoms): 3,507 to 4,690 s each on 16 vCPUs (AMD EPYC).", "r²SCAN+rVV10 force constants in VASP, 4 runs (102 to 103 atoms): 1,129 to 1,327 s each on 16 vCPUs (AMD EPYC).", "r²SCAN+rVV10 elastic constants in VASP, 6 runs (102 to 103 atoms): 1,438 to 5,231 s each on 16 vCPUs (AMD EPYC, Intel Xeon).", "HSE06 levels in VASP, 4 runs (102 to 103 atoms): 390 to 708 s each on 16 vCPUs (AMD EPYC, Intel Xeon).", "r²SCAN optical spectrum in VASP, 4 runs (102 to 103 atoms): 1,143 to 1,573 s each on 16 vCPUs (AMD EPYC).", "r²SCAN response to a field in VASP (again, by damped steps, as the Born charges had missed their sum rule) (103 atoms): 4,617 s on 16 vCPUs (AMD EPYC)."]}